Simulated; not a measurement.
{"formula": "TiO2", "space_group": "Pbcn", "property": "point defect", "of": {"defect": "Cl on O's site"}, "method": {"name": "r²SCAN supercell at one k-point, searched from several starting structures in PBEsol, relaxed in VASP, given its energies by single points in our DFT code, corrected for its size, and set against HSE06's band edges", "program": "VASP 6.6.1 for the supercells' structures, with our DFT code for their energies, our DFT code for the band edges and the permittivity, and pydefect 0.10.1 for the correction", "known_error": "Twenty donors' levels were 0.15 eV from measured ones on average, but the seven deeper than 0.1 eV were 0.4 off and the worst 1.4; formation energies were 0.5 eV off for Schottky and Frenkel pairs, nearly all in halides, and a like calculation of neutral oxygen vacancies was 0.8 eV off. All those tests but the oxygen vacancies' had VASP's energies for the supercells, and not our DFT code's. The cells weren't relaxed again in our DFT code, which would usually change the energies only slightly. A capture's relaxation and emission peak are more sensitive to that."}, "notes": ["Charges from +1 to −1 were calculated, in a supercell of 96 atoms whose images lie 10.6 Å apart. There, at one mean-value k-point, away from Γ, VASP relaxed ten defect structures with PBEsol, and then, with r²SCAN, the best at each charge that the defect held. A relaxation stops, often at its first step in the second functional, once it is predicted to gain under 4 meV more in the first or 8 meV in the second, and that gain is counted. One that runs out of steps may have up to 50 meV left. The size correction (after Kumagai and Oba) uses a static permittivity of 31 to 88 by axis.", "Only the nearest neighbours are listed, so longer bonds may be left out. In such a compound of Ti, HSE06's gap may be too wide as well as too narrow, and the levels' depths err with it. The edges' error also passes into the formation energies of charged states, and of those with a shallow or localised carrier.", "The remaining notes are on the crystal's structure and ground state.", "A real form can lie above another if it is made at high pressure or temperature. DFT can also misrank two forms, as r²SCAN puts rutile above anatase, and hcp Co above bcc.", "In a wide-gap oxide of Ti, V, Nb, Ta, Mo or W, the gap in r²SCAN is typically 0 to 15% below the measured edge of absorption, by our tests."], "caution": "Some of these results are doubtful; see the notes after them.", "structure": {"cell": {"a": 4.545, "b": 5.513, "c": 4.894}, "sites": [["Ti", "4c", 0, 0.1757, 0.25], ["O", "8d", 0.2289, 0.1182, 0.5808]], "relaxed_in": "r²SCAN", "starting_structure": "a measured one from the Crystallography Open Database"}, "values": {"host_band_gap_eV": 4.19, "stable_charges": [1, 0], "further_charges_may_be_stable": true, "transition_levels": [{"charges": "+1/0", "above_valence_band_eV": 3.73, "below_conduction_band_eV": 0.47, "kind": "electron localised at the defect"}], "formation_energy_with_fermi_level_at_valence_band_top_eV": {"+1": -1.56, "0": 2.17}, "formation_energy_with_fermi_level_in_mid_gap_eV": 0.54, "growth_for_these_energies": {"favours_the_defect": "most", "chemical_potentials_from_elements_at_0_K_eV": {"Cl": -1.82, "O": -3.87}, "in_equilibrium_with": ["solid Ti₆O₁₁ from the Materials Project", "solid TiCl₃ from the Materials Project"]}, "unpaired_electrons": {"+1": 0, "0": 1}, "capture_of_a_carrier": {"charge_before": 0, "captures": "hole", "zero_phonon_line_eV": 3.73, "relaxation_energy_eV": 0.64, "mean_phonon_energy_meV": 80, "huang_rhys_factor": 8.0, "classical_barrier_to_nonradiative_capture_eV": 3.7, "emission_peak_if_radiative_eV": 3.08, "emission_width_at_300_K_eV": 0.56}}, "ground_state": {"method": "r²SCAN", "program": "our DFT code", "energy_above_hull_meV_per_atom": 8, "magnetic_order": "none"}, "notes_on_the_results": {"notes": ["Aligned by the mean electrostatic potential, HSE06's valence-band top lies 0.61 eV below r²SCAN's, and its conduction-band bottom 0.56 eV above r²SCAN's, whose gap is 3.02 eV with the supercell's settings. Unless it is said below, a deep level stays put while those edges move, so its depth changes by that edge's shift.", "The formation energies and levels are from single points in our DFT code with r²SCAN, at the same k-point, on the structures that VASP relaxed: the perfect cell's and the defect's at a charge of +1, and also as the trapped electron distorts it. The elements' energies are our DFT code's too, as the chemical potentials are. The structures, the spins, the orbitals that decide which states count and the relaxation that follows a capture are VASP's. So are r²SCAN's own gap and band edges above, and the energy by which the perfect crystal traps a carrier, which therefore compares only roughly with the energies here.", "At the level (+1/0) the electron is localised on a pair of Ti that were 2.92 Å apart. Its energy is taken from the orbital that it fills, in the distorted cell with that orbital empty, since r²SCAN would spread it out, and moves with the conduction-band bottom from r²SCAN to HSE06. It isn't known whether the defect can turn negative, since no starting structure put a second electron into the first one's distortion.", "At a charge of +1, it has 3 Ti at 2.28 to 2.36 Å and 5 O at 2.72 to 2.76 Å, where O had 3 Ti at 1.87 to 2.10 Å and 5 O at 2.58 to 2.90 Å. At a charge of 0 the defect has the localised electron. It is shared by two Ti, which close from 2.92 to 2.77 Å and hold 36% and 33% of its orbital.", "At a charge of 0 the defect can capture a hole from the valence-band top, which frees 3.73 eV. The atoms then move, by 1.2 amu^½ Å in mass-weighted distance, and give 0.64 eV to phonons, so the emission peaks at 3.08 eV. Of that relaxation, 0.24 eV is the correction for the cell's size, mostly for the ions' polarisation beyond it. The motion and its forces are only those within the cell. By the forces that set off that motion, the phonons' mean energy is 80 meV, and so the Huang–Rhys factor is 8.0. That makes the band 0.53 eV wide at half its height in the cold, and 0.56 eV at 300 K. The two states' parabolas cross 3.7 eV up, which is the classical barrier to capture without light. Any error in HSE06's gap passes into these energies. Stiff modes rule the phonons' mean energy, so the Huang–Rhys factor is a lower bound. The hole is taken from its band's edge, though by this method it first traps itself in this crystal, by 0.31 eV, which would lower the zero-phonon line by as much. In our tests in GaN, this method's emission peaks were 0.15 to 0.9 eV too low.", "At a charge of −1 the extra electrons spread widely from each of the search's usual starting structures that settled in PBEsol, whose conduction band lies too low. So four distorted starting structures were relaxed again at a k-point where that band lies 0.11 eV higher. None gave a settled structure with those electrons localised in the gap. A DX centre isn't ruled out.", "By this method an electron also traps itself in the perfect crystal, by 0.24 eV, so no more than the rest of its depth binds it to the defect.", "Cl₂ and O₂ are taken as no richer than at 1000 K and 1 bar, and all else is at 0 K. With the Fermi level less than 1.56 eV above the valence-band top its energy is below zero, so it would form until it had pushed the Fermi level back. The supercell's shape and volume were held, and the strain around this Cl reaches its images, so the formation energies may be too high or too low.", "The remaining notes are on the crystal's structure and ground state.", "The crystal lies 8 meV per atom above another structure of this formula, a measured one (COD 7206075) in space group I4_1/amd."]}, "run_times": {"this_property": ["Our DFT code, r²SCAN single point, 4 runs: from 7 s (12 atoms, 72 k-points) to 60 s (96 atoms, 1 k-point) on 4 vCPUs, summing to 1.9 min.", "Our DFT code, HSE06 single point with band energies (12 atoms, 54 k-points, bands at 4 k-points): 35 s on 16 vCPUs (AMD EPYC).", "Our DFT code, r²SCAN single point with band energies, 2 runs (12 atoms, 192 k-points): 8 s (bands at 4 k-points) and 10 s (bands at 18 k-points) on 4 vCPUs.", "Our DFT code, r²SCAN DFPT Γ-point phonons, permittivity and Born charges with their ground state (12 atoms, 72 k-points, further k-points of its own for the field's response): 19 s on 16 vCPUs (AMD EPYC).", "pydefect, finite-size charge corrections, 17 runs: 2 to 4 s each on 4 vCPUs (AMD EPYC), summing to 42 s.", "Its runs, timed or not, include those on the perfect crystal, and any on an element, but not those behind its hull of competing phases."]}}